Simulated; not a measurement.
{"series": "Knocking Cl off a surface that it ends, along the normal (class: group IV)", "what_changes": "the material, its face and the atom", "about": "These values are gathered from the members' own records, and the series may have further members that aren't given here. A pair of members is compared in the methods that have both. The methods disagree on it if two put it in opposite orders, each by more than any stated margin, and it's otherwise too close to tell if one is within that margin. Signs are counted likewise. A percentage is null where the mean size is within the margin. Agreement between methods doesn't show that they're right.", "quantities": [{"quantity": "the least kick that takes it off, in eV", "methods_and_checks": [{"for": ["Ge(100)-(2×1), with one Cl on each dimer atom: Cl from atom 75, with 1 bond to Ge", "Ge(111), with one Cl on each top Ge atom: Cl from atom 63, with 1 bond to Ge", "Si(100)-(2×1), with one Cl on each dimer atom: Cl from atom 72, with 1 bond to Si", "Si(111), with one Cl on each top Si atom: Cl from atom 63, with 1 bond to Si"], "about": "Molecular dynamics in r²SCAN in VASP, on few k-points, with each threshold found to within 3%. Where surfaces are compared, each has one site, chosen for its few bonds to the host, and beside a foreign atom if any is. It needn't be the easiest site. A group's atoms all get the same velocity, and the threshold for a recoil of just one of them could be quite different. A sample was searched again in other functionals. Three thresholds in r²SCAN were checked against electron-beam damage. A threshold's largest part is the energy to free an atom, which was checked by 24 elements' cohesive energies, without zero-point or spin–orbit terms. In r²SCAN those are a mean of 0.36 eV (6%) off, and the differences between elements 0.51 eV (25%), of which 94% have the right sign. The three thresholds meet the marks that were set beforehand, but those differences miss theirs, of 20%, so a comparison between elemental solids is rough."}, {"for": ["Si₀.₅Ge₀.₅(100)-(2×1), with one Cl on each dimer atom: Cl from atom 75, with 1 bond to Ge"], "about": "Molecular dynamics in r²SCAN in VASP, on few k-points, with each threshold found to within 3%. Where surfaces are compared, each has one site, chosen for its few bonds to the host, and beside a foreign atom if any is. It needn't be the easiest site. A group's atoms all get the same velocity, and the threshold for a recoil of just one of them could be quite different. A sample was searched again in other functionals. Three thresholds in r²SCAN were checked against electron-beam damage. A threshold's largest part is the energy to free an atom, which was checked by 24 elements' cohesive energies, without zero-point or spin–orbit terms. In r²SCAN those are a mean of 0.36 eV (6%) off, and the differences between elements 0.51 eV (25%), of which 94% have the right sign. The three thresholds meet the marks that were set beforehand, and those differences miss theirs, of 20%. Neither check has a surface of this sort, so it's unchecked."}], "members": [{"member": "Ge(100)-(2×1), with one Cl on each dimer atom: Cl from atom 75, with 1 bond to Ge", "r²SCAN": 3.98}, {"member": "Ge(111), with one Cl on each top Ge atom: Cl from atom 63, with 1 bond to Ge", "r²SCAN": 3.89}, {"member": "Si(100)-(2×1), with one Cl on each dimer atom: Cl from atom 72, with 1 bond to Si", "r²SCAN": 5.02}, {"member": "Si(111), with one Cl on each top Si atom: Cl from atom 63, with 1 bond to Si", "r²SCAN": 4.86}, {"member": "Si₀.₅Ge₀.₅(100)-(2×1), with one Cl on each dimer atom: Cl from atom 75, with 1 bond to Ge", "r²SCAN": 3.93}]}, {"quantity": "the frozen removal energy, in eV", "methods_and_checks": ["In VASP, on few k-points. The energy to take the kicked atoms far away with every atom frozen, theirs and the slab's, as single points on the r²SCAN structure. The slab and the free atoms are each neutral, and each the lowest that a few starting spins led to. The other methods start from r²SCAN's electronic states, and only rVV10 has long-range dispersion. Nothing relaxes, so it's more than a desorption energy. It can't be measured."], "members": [{"member": "Ge(100)-(2×1), with one Cl on each dimer atom: Cl from atom 75, with 1 bond to Ge", "r²SCAN": 3.52, "r²SCAN+rVV10": 3.63, "PBEsol": 3.77, "RPBE": 3.24, "HSE06": 3.5}, {"member": "Ge(111), with one Cl on each top Ge atom: Cl from atom 63, with 1 bond to Ge", "r²SCAN": 3.5, "r²SCAN+rVV10": 3.63, "PBEsol": 3.75, "RPBE": 3.17, "HSE06": 3.46}, {"member": "Si(100)-(2×1), with one Cl on each dimer atom: Cl from atom 72, with 1 bond to Si", "r²SCAN": 4.06, "r²SCAN+rVV10": 4.19, "PBEsol": 4.33, "RPBE": 3.78, "HSE06": 4.06}, {"member": "Si(111), with one Cl on each top Si atom: Cl from atom 63, with 1 bond to Si", "r²SCAN": 4.02, "r²SCAN+rVV10": 4.17, "PBEsol": 4.29, "RPBE": 3.68, "HSE06": 3.99}, {"member": "Si₀.₅Ge₀.₅(100)-(2×1), with one Cl on each dimer atom: Cl from atom 75, with 1 bond to Ge", "r²SCAN": 3.55, "r²SCAN+rVV10": 3.67, "PBEsol": 3.8, "RPBE": 3.27, "HSE06": 3.54}], "agreement": {"margin": 0.1, "all methods": {"on_each_member's_sign": {"agree": 5, "disagree": 0}, "on_each_pair's_order": {"agree": 6, "disagree": 0, "too_close_to_tell": 4}}, "r²SCAN+rVV10 against r²SCAN": {"on_each_member's_sign": {"agree": 5, "disagree": 0}, "on_each_pair's_order": {"agree": 6, "disagree": 0, "too_close_to_tell": 4}, "mean_difference": 0.128, "mean_absolute_difference_as_percent_of_the_mean_size": 3.4, "mean_absolute_difference_in_changes_between_members_as_percent_of_their_mean_size": 5.6}, "PBEsol against r²SCAN": {"on_each_member's_sign": {"agree": 5, "disagree": 0}, "on_each_pair's_order": {"agree": 6, "disagree": 0, "too_close_to_tell": 4}, "mean_difference": 0.258, "mean_absolute_difference_as_percent_of_the_mean_size": 6.9, "mean_absolute_difference_in_changes_between_members_as_percent_of_their_mean_size": 3.7}, "RPBE against r²SCAN": {"on_each_member's_sign": {"agree": 5, "disagree": 0}, "on_each_pair's_order": {"agree": 6, "disagree": 0, "too_close_to_tell": 4}, "mean_difference": -0.302, "mean_absolute_difference_as_percent_of_the_mean_size": 8.1, "mean_absolute_difference_in_changes_between_members_as_percent_of_their_mean_size": 10.5}, "HSE06 against r²SCAN": {"on_each_member's_sign": {"agree": 5, "disagree": 0}, "on_each_pair's_order": {"agree": 6, "disagree": 0, "too_close_to_tell": 4}, "mean_difference": -0.02, "mean_absolute_difference_as_percent_of_the_mean_size": 0.5, "mean_absolute_difference_in_changes_between_members_as_percent_of_their_mean_size": 6.2}}}]}